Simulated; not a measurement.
{"formula": "LiPdGeO4", "space_group": "Imma", "property": "orbital make-up of the electronic states", "method": {"name": "r²SCAN, with Löwdin's projections of the states", "program": "our DFT code", "known_error": "In our tests on 61 crystals, our DFT code and VASP agreed within 0.05 eV on a centre and 1 point on a share nine times in ten, but another choice of orbitals often changes a share by 10 to 60% of itself, and typically moves a centre by 0.1 eV, or by 0.3 for an early metal's d and 0.7 for a metal's p."}, "notes": ["Our DFT code projects the states on free atoms' orbitals, made orthogonal by Löwdin's method, and our own script averages over energy, so counts and shares are approximate.", "A shell's centre is the mean energy of the middle 80% of its filled states, over all its element's atoms, and its marks are the means around their 10% and 90% points. Its count includes its share of the bonds, so a formally empty shell has one too.", "What a shell has below the lowest energy that is counted, as in the 2s bands of N, O and F, is left out, so its count can be short.", "Energies are from the valence-band top, and states are counted down to −12 eV, or −17 for Ge 4s. A shell may have gaps between its marks, so its centre is a mean and needn't be a level. Weight in a distant band can pull a mark far out, and the centre too.", "The shares of the highest filled and the lowest empty state are means over any states that are degenerate with them. Those within 0.3 eV can differ, since a flatter band nearby can outweigh that state.", "The rest of the states lies in shells that aren't named, such as most elements' outer s, or in no orbital, as between the atoms. Most metals' empty p shells aren't projected on, so their neighbours' counts and shares take in part of that weight.", "The remaining notes are on the crystal's structure and ground state.", "r²SCAN can choose the wrong magnetic order, or give one to a crystal that really has none."], "caution": "The crystal's structure or ground state is in some doubt; see the notes after the results.", "structure": {"cell": {"a": 5.684, "b": 5.929, "c": 8.916}, "sites": [["Li", "4e", 0, 0.25, 0.6166], ["Pd", "4a", 0, 0, 0], ["Ge", "4c", 0.25, 0.25, 0.25], ["O", "8h", 0, 0.035, 0.2538], ["O", "8i", 0.237, 0.25, 0.0352]], "relaxed_in": "r²SCAN", "starting_structure": "a calculated one from the Alexandria database"}, "values": {"filled_shells": {"Pd 4d": {"electrons_per_atom": 8.2, "centre_eV": -3.56, "lower_mark_eV": -6.8, "upper_mark_eV": -1.4}, "Ge 4s": {"electrons_per_atom": 0.6, "centre_eV": -8.67, "lower_mark_eV": -9.6, "upper_mark_eV": -5.3}, "Ge 4p": {"electrons_per_atom": 0.9, "centre_eV": -5.93, "lower_mark_eV": -7.2, "upper_mark_eV": -3.3}, "O 2p": {"electrons_per_atom": 5.0, "centre_eV": -4.27, "lower_mark_eV": -7.2, "upper_mark_eV": -2.0}}, "shares_within_0.3_eV_of_the_valence_band_top_percent": {"O 2p": 52, "Pd 4d": 42, "Ge 4p": 1, "the rest": 5}, "shares_within_0.3_eV_of_the_conduction_band_bottom_percent": {"Pd 4d": 54, "O 2p": 36, "Ge 4p": 1, "the rest": 9}, "shares_of_the_highest_filled_state_percent": {"O 2p": 56, "Pd 4d": 41, "the rest": 3}, "shares_of_the_lowest_empty_state_percent": {"Pd 4d": 56, "O 2p": 33, "Ge 4p": 2, "the rest": 10}}, "ground_state": {"method": "r²SCAN", "program": "our DFT code", "energy_above_hull_meV_per_atom": 43, "magnetic_order": "antiferromagnetic"}, "notes_on_the_results": {"notes": ["The remaining notes are on the crystal's structure and ground state.", "Without a U, the gap in r²SCAN of a compound with moments on an open d shell can be several times too narrow."]}, "run_times": {"this_property": ["Our DFT code, r²SCAN single point with density of states (28 atoms, 100 k-points, 700-point k-mesh for the density of states, spin-polarised): 3.0 min on 16 vCPUs (Intel Xeon)."]}}